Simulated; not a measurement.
{"formula": "Mg2PdAu4Zn", "space_group": "P4/mmm", "property": "Bader charges", "method": {"name": "r²SCAN, with Bader's analysis of the density", "program": "our DFT code", "known_error": "In our tests on over 100 crystals, our DFT code's and VASP's mean charges of an element differed by 0.01 e in the median, and by about 0.3 e at most, in perchlorates, where our DFT code's match a calculation with all the electrons."}, "notes": ["A Bader charge is not an oxidation state: in a salt it's usually smaller, and in an alloy it also counts how the atoms share the space.", "Our own script averages the atoms' charges, and gives any maximum of the density on a bond between two like atoms of a non-metal or metalloid to those atoms.", "Electrons between the atoms, as in an electride, count as an atom's unless the density has a maximum there.", "The values leave out spin–orbit coupling."], "structure": {"cell": {"a": 4.216, "c": 7.421}, "sites": [["Mg", "1a", 0, 0, 0], ["Mg", "1d", 0.5, 0.5, 0.5], ["Pd", "1b", 0, 0, 0.5], ["Au", "4i", 0, 0.5, 0.2411], ["Zn", "1c", 0.5, 0.5, 0]], "relaxed_in": "r²SCAN", "starting_structure": "a calculated one from the Open Quantum Materials Database"}, "values": {"mean_charges_e": {"Mg": 1.64, "Pd": -0.3, "Au": -0.85, "Zn": 0.44}, "mean_basin_volumes_Å3": {"Mg": 5.5, "Pd": 18.1, "Au": 22.6, "Zn": 12.6}}, "ground_state": {"method": "r²SCAN", "program": "our DFT code", "energy_above_hull_meV_per_atom": 51, "magnetic_order": "none"}, "run_times": {"this_property": ["Our DFT code, r²SCAN single point with Bader charges (8 atoms, 648 k-points): 21 s on 4 vCPUs (AMD EPYC)."]}}